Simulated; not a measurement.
{"material": "amorphous SiO₂/largely crystalline HfO₂ with an oxide layer of 75% Zr and 25% Na", "family": "dipole layers between amorphous silica and largely crystalline hafnia", "design": {"dopant": "Zr", "codopant": "Na", "share": 25}, "added_cations_1e14_per_cm2": {"Na": 1.81, "Zr": 5.44}, "method": "Learned potentials made this structure. NEP89 quenched the two films, and PET-MAD relaxed them, and then, with every mass set to 25 u, melted the middle of the stack at 5000 K, held it at 3200 K for 4.5 ps, cooled it to 1400 K in 9 ps and then to 100 K, and relaxed it. r²SCAN at 500 eV (PAW, Γ point, dipole correction) then relaxed it for up to 12 steps, towards 0.12 eV/Å. Atoms tagged 0 stayed where the potentials put them, and those tagged 2 moved as one body. The undoped stacks' and crystalline oxides' values were calculated beforehand in the DFT code, with the same PAW files. A threshold shift is the vacuum step of a blank, which is the same stack with a layer of HfO₂, less this stack's.", "check_against_measurements": "This method missed its check: for six elements, differences between mean shifts were 0.32 V off, where 0.25 was allowed and predicting no change gives 0.44. That supports a large change's direction, and not its size. The other quantities are unchecked. No measured shift was compared for Na. No measured shift was compared for Zr.", "limits": "There is no silicon channel, gate metal or fixed charge, and the layer was put at the interface by hand. The potentials have no explicit long-range electrostatics. PET-MAD's energies favour large dipoles more than r²SCAN's do, so it probably exaggerates differences between layers. The slab's free faces can set its gap. The melt's height is fixed by an assumed volume for each oxide, which the added thickness mostly repeats.", "note": "This is one small glass. Its step scatters from glass to glass by 0.6 to 1.2 V, depending on the layer, so only the mean of many is a prediction. A state's shares are as the DFT code divides it among the atoms, and another division would give other shares.", "zero_of_the_shifts": "The blank only adds HfO₂ to HfO₂, which should shift nothing, yet its vacuum step lies 0.26 ± 0.05 V from that of the stack with no layer, for an unknown cause. So the zero of these shifts is unsure by about that much, and those from the blank were mostly more negative than the measured ones.", "threshold_shift_of_all_cells_V": {"mean": -0.462, "standard_error": 0.076, "cells": 128, "mean_from_the_stack_with_no_layer": -0.198}, "r2SCAN": {"vacuum_step_hafnia_less_silica_eV": -2.058, "slab_gap_eV": 3.708, "highest_filled_state_shares": {"O": 0.94, "Si": 0.03, "Hf": 0.0, "Zr": 0.02, "Na": 0.0}, "lowest_empty_state_shares": {"O": 0.39, "Si": 0.0, "Hf": 0.61, "Zr": 0.0, "Na": 0.0}, "threshold_shift_V": 0.782, "largest_force_left_eV_per_angstrom": 0.112, "dopants": {"Na": {"effective_coordination_number": 3.79, "oxygen_bond_angstrom": 2.293, "share_of_its_oxygens_on_Si": 0.75, "share_of_its_oxygens_on_Hf": 0.25}, "Zr": {"effective_coordination_number": 5.35, "oxygen_bond_angstrom": 2.079, "share_of_its_oxygens_on_Si": 0.37, "share_of_its_oxygens_on_Hf": 0.52}}, "Si_O_Si_bridges": 43, "oxygens_on_one_Si": 10, "O_O_bonds": 0}, "structure_from_the_learned_potentials": {"cell_angstrom": [10.5, 10.5, 29.0], "elements": "O O O O O O Si O Si Si Si O O O O O Si Si Si O O O O O O Si Si Si O O O Si O O O O Si O O O O Si O O O O Si Si O O Si Si O O Si O O O O O Si Si Si Si O O O Si O O O Si O O Hf O O Hf Hf Hf O O O Hf O O O O Hf O O O Hf O O Hf O O O O Hf O Hf O O Hf O O O O O O Hf Hf Hf O Hf Hf O O O Hf Hf O Hf O O O Hf O Hf O O O O O O O O Hf Hf O O Hf Zr Na O Zr O O O Zr Zr O O O O O O O Zr Na O O Zr", "tags": "010001100100101110101101100111011110100001101111011100001100000110101010222211121121122122122121222111221222211122111111122211121211212121222211111111111111111111111", "positions_angstrom": [[2.609, 7.785, 8.272], [6.93, 5.087, 11.257], [5.663, 5.964, 8.489], [4.306, 8.141, 6.324], [8.296, 1.01, 6.16], [6.133, 7.545, 11.863], [8.929, 0.397, 12.27], [8.242, 5.737, 7.484], [5.286, 4.387, 8.423], [10.222, 3.89, 13.214], [10.488, 8.053, 6.438], [6.395, 3.799, 7.413], [3.375, 2.465, 11.679], [2.153, 3.563, 5.704], [5.1, 3.788, 9.891], [1.133, 1.353, 10.289], [1.819, 2.61, 11.134], [8.825, 5.439, 5.997], [1.224, 7.348, 9.119], [3.838, 4.085, 7.761], [4.933, 1.238, 10.194], [2.539, 7.112, 12.966], [0.274, 1.742, 5.994], [7.981, 1.208, 13.327], [5.539, 10.03, 12.812], [6.728, 1.001, 6.49], [0.624, 3.317, 6.238], [1.102, 10.266, 13.713], [7.775, 6.974, 9.778], [9.019, 0.863, 10.704], [6.477, 1.127, 8.118], [5.735, 0.209, 9.261], [2.316, 4.353, 14.971], [6.391, 9.699, 10.352], [5.998, 2.881, 12.151], [6.797, 8.0, 7.508], [0.592, 4.212, 9.293], [1.538, 8.068, 5.92], [9.853, 0.628, 8.188], [2.889, 5.972, 6.248], [6.051, 10.086, 6.067], [2.526, 8.27, 11.836], [9.889, 3.147, 9.752], [4.785, 4.361, 5.344], [10.428, 0.444, 12.864], [0.648, 5.822, 9.382], [4.88, 2.64, 10.983], [10.092, 1.48, 9.653], [9.567, 6.902, 5.7], [0.218, 5.42, 13.414], [5.502, 9.013, 11.551], [7.405, 6.641, 11.337], [9.976, 4.324, 5.668], [4.895, 9.647, 8.388], [7.15, 6.618, 8.301], [6.222, 2.207, 5.507], [2.137, 9.652, 12.618], [1.48, 7.974, 10.594], [7.487, 4.775, 5.234], [0.604, 3.731, 7.792], [3.409, 4.463, 6.227], [5.507, 8.925, 7.07], [6.265, 3.812, 5.793], [7.128, 4.072, 12.506], [3.96, 8.664, 11.162], [0.049, 7.833, 8.089], [8.724, 3.694, 12.564], [2.859, 7.511, 6.688], [8.307, 6.718, 12.674], [9.984, 9.557, 6.089], [8.282, 9.441, 12.516], [9.77, 0.587, 6.581], [8.862, 3.554, 21.751], [1.869, 8.805, 21.758], [7.112, 10.219, 22.237], [3.612, 1.159, 23.766], [8.459, 1.829, 18.62], [3.663, 0.762, 18.012], [1.904, 3.358, 19.673], [5.364, 2.306, 23.339], [0.466, 6.63, 16.25], [5.362, 4.605, 18.041], [3.618, 8.85, 23.717], [10.41, 0.664, 18.351], [7.192, 7.262, 19.755], [1.865, 6.083, 21.949], [7.115, 6.41, 23.761], [0.161, 4.755, 20.102], [7.114, 4.969, 22.235], [1.865, 3.555, 21.754], [0.629, 9.083, 17.769], [5.367, 3.552, 21.752], [3.614, 10.218, 22.24], [5.983, 9.343, 17.828], [8.864, 8.803, 21.755], [7.172, 5.888, 18.218], [0.116, 6.409, 23.763], [5.363, 0.832, 21.951], [7.114, 1.16, 23.761], [3.521, 2.203, 19.747], [7.128, 0.512, 17.784], [3.016, 2.201, 16.931], [8.863, 2.306, 23.336], [3.616, 3.601, 23.711], [2.213, 7.038, 18.742], [1.866, 7.554, 23.341], [1.865, 0.833, 21.95], [0.114, 1.161, 23.764], [3.616, 6.408, 23.762], [0.23, 2.263, 19.654], [1.768, 4.551, 18.019], [3.623, 4.749, 20.035], [0.114, 10.22, 22.239], [3.615, 4.969, 22.235], [8.87, 8.56, 19.584], [5.594, 1.652, 18.49], [5.218, 3.363, 19.607], [3.524, 5.701, 17.943], [4.92, 7.151, 18.401], [0.185, 1.627, 16.725], [8.816, 9.833, 17.871], [5.365, 7.555, 23.337], [1.864, 2.306, 23.339], [0.114, 8.851, 23.714], [5.575, 8.607, 19.679], [3.74, 9.538, 19.906], [7.101, 4.355, 20.012], [8.864, 0.83, 21.949], [1.704, 8.872, 19.527], [5.363, 8.803, 21.752], [4.838, 8.159, 16.453], [6.72, 6.457, 16.39], [5.365, 6.081, 21.946], [10.426, 9.968, 20.164], [7.112, 8.852, 23.711], [8.971, 7.238, 17.919], [7.114, 3.603, 23.713], [7.152, 9.923, 20.076], [0.111, 3.602, 23.71], [0.114, 4.97, 22.236], [8.865, 7.555, 23.34], [8.865, 6.082, 21.949], [0.049, 7.454, 19.931], [9.009, 3.45, 19.635], [0.244, 6.111, 18.414], [8.168, 2.592, 15.124], [3.725, 9.754, 16.667], [7.14, 6.776, 14.378], [3.477, 6.665, 16.17], [0.6, 9.152, 14.769], [1.945, 0.982, 14.394], [9.97, 8.408, 16.259], [1.517, 2.55, 15.552], [7.044, 0.669, 15.848], [5.738, 8.236, 14.672], [1.896, 0.359, 18.805], [0.854, 3.086, 12.326], [10.246, 3.195, 14.666], [1.948, 3.811, 10.071], [6.77, 4.77, 13.935], [7.13, 9.993, 14.108], [3.829, 0.799, 13.253], [8.292, 8.419, 15.085], [8.912, 4.758, 18.125], [1.702, 6.117, 14.548]]}, "structure_after_r2SCAN": {"cell_angstrom": [10.5, 10.5, 29.0], "elements": "O O O O O O Si O Si Si Si O O O O O Si Si Si O O O O O O Si Si Si O O O Si O O O O Si O O O O Si O O O O Si Si O O Si Si O O Si O O O O O Si Si Si Si O O O Si O O O Si O O Hf O O Hf Hf Hf O O O Hf O O O O Hf O O O Hf O O Hf O O O O Hf O Hf O O Hf O O O O O O Hf Hf Hf O Hf Hf O O O Hf Hf O Hf O O O Hf O Hf O O O O O O O O Hf Hf O O Hf Zr Na O Zr O O O Zr Zr O O O O O O O Zr Na O O Zr", "tags": "010001100100101110101101100111011110100001101111011100001100000110101010222211121121122122122121222111221222211122111111122211121211212121222211111111111111111111111", "positions_angstrom": [[2.609, 7.785, 8.272], [7.075, 4.902, 11.097], [5.663, 5.964, 8.489], [4.306, 8.141, 6.324], [8.296, 1.01, 6.16], [6.27, 7.374, 11.847], [9.084, 0.144, 12.166], [8.242, 5.737, 7.484], [5.286, 4.387, 8.423], [10.258, 3.631, 13.106], [10.488, 8.053, 6.438], [6.395, 3.799, 7.413], [3.401, 2.362, 11.632], [2.153, 3.563, 5.704], [5.09, 3.712, 9.865], [1.204, 1.286, 10.133], [1.847, 2.476, 11.082], [8.825, 5.439, 5.997], [1.23, 7.33, 9.103], [3.838, 4.085, 7.761], [4.955, 1.112, 10.195], [2.688, 6.812, 12.78], [0.274, 1.742, 5.994], [8.27, 0.916, 13.36], [5.586, 9.893, 12.647], [6.728, 1.001, 6.49], [0.624, 3.317, 6.238], [1.228, 9.979, 13.62], [7.846, 6.938, 9.742], [9.082, 0.806, 10.677], [6.477, 1.127, 8.118], [5.794, 0.149, 9.243], [2.459, 3.943, 14.831], [6.473, 9.556, 10.244], [6.076, 2.689, 12.034], [6.797, 8.0, 7.508], [0.603, 4.189, 9.302], [1.538, 8.068, 5.92], [9.853, 0.628, 8.188], [2.889, 5.972, 6.248], [6.051, 10.086, 6.067], [2.666, 8.063, 11.753], [9.912, 3.109, 9.762], [4.785, 4.361, 5.344], [10.63, 0.02, 12.593], [0.675, 5.799, 9.355], [4.895, 2.534, 10.925], [10.128, 1.447, 9.621], [9.567, 6.902, 5.7], [0.371, 5.117, 13.054], [5.594, 8.83, 11.424], [7.538, 6.458, 11.253], [9.976, 4.324, 5.668], [4.895, 9.647, 8.388], [7.15, 6.618, 8.301], [6.222, 2.207, 5.507], [2.422, 9.394, 12.675], [1.513, 7.929, 10.587], [7.487, 4.775, 5.234], [0.604, 3.731, 7.792], [3.409, 4.463, 6.227], [5.507, 8.925, 7.07], [6.265, 3.812, 5.793], [7.185, 3.876, 12.365], [4.084, 8.398, 11.019], [0.049, 7.833, 8.089], [8.748, 3.446, 12.517], [2.859, 7.511, 6.688], [8.421, 6.457, 12.593], [9.984, 9.557, 6.089], [8.313, 9.236, 12.286], [9.77, 0.587, 6.581], [8.724, 2.888, 21.33], [1.731, 8.139, 21.337], [6.974, 9.552, 21.816], [3.474, 0.493, 23.345], [8.346, 1.213, 18.329], [3.566, 0.12, 17.912], [1.865, 2.632, 19.142], [5.226, 1.64, 22.918], [0.422, 6.142, 15.842], [5.241, 4.071, 17.594], [3.479, 8.184, 23.296], [10.288, 0.087, 17.992], [7.054, 6.631, 19.3], [1.727, 5.417, 21.528], [6.977, 5.743, 23.34], [0.029, 4.147, 19.656], [6.976, 4.302, 21.814], [1.726, 2.889, 21.333], [0.541, 8.557, 17.402], [5.229, 2.886, 21.332], [3.475, 9.552, 21.819], [5.738, 8.86, 17.523], [8.726, 8.137, 21.334], [7.029, 5.297, 17.758], [-0.023, 5.743, 23.342], [5.224, 0.165, 21.53], [6.976, 0.494, 23.34], [3.486, 1.541, 19.647], [7.008, -0.06, 17.535], [2.72, 1.811, 17.205], [8.725, 1.64, 22.916], [3.477, 2.934, 23.29], [2.05, 6.413, 18.299], [1.728, 6.888, 22.92], [1.726, 0.166, 21.529], [-0.025, 0.494, 23.343], [3.478, 5.741, 23.341], [0.107, 1.679, 19.276], [1.547, 3.972, 17.496], [3.44, 4.113, 19.524], [-0.024, 9.554, 21.818], [3.476, 4.302, 21.814], [8.747, 7.927, 19.166], [5.465, 1.119, 18.147], [5.086, 2.809, 19.202], [3.369, 5.111, 17.448], [4.678, 6.592, 18.03], [-0.011, 1.153, 16.401], [8.695, 9.238, 17.488], [5.227, 6.889, 22.916], [1.726, 1.64, 22.918], [-0.025, 8.185, 23.294], [5.439, 7.943, 19.293], [3.614, 8.963, 19.519], [6.961, 3.76, 19.611], [8.726, 0.164, 21.528], [1.55, 8.227, 19.141], [5.224, 8.137, 21.331], [4.655, 7.765, 16.116], [6.512, 6.163, 16.075], [5.227, 5.414, 21.526], [10.256, 9.328, 19.762], [6.974, 8.185, 23.29], [8.876, 6.638, 17.486], [6.976, 2.936, 23.292], [7.028, 9.281, 19.672], [-0.027, 2.936, 23.289], [-0.024, 4.304, 21.815], [8.727, 6.889, 22.919], [8.727, 5.416, 21.528], [-0.076, 6.833, 19.517], [8.9, 2.882, 19.231], [0.11, 5.491, 17.976], [8.469, 2.104, 15.272], [3.497, 9.335, 16.38], [6.994, 6.564, 14.091], [3.354, 6.264, 15.776], [0.615, 8.826, 14.57], [1.938, 0.744, 14.375], [9.922, 7.903, 15.884], [1.454, 2.302, 15.547], [6.961, 0.315, 15.65], [5.613, 8.038, 14.426], [1.74, -0.225, 18.571], [0.839, 2.685, 12.315], [10.293, 3.13, 14.641], [1.919, 3.792, 10.152], [6.691, 4.587, 13.734], [7.172, 9.751, 13.905], [3.898, 0.676, 13.231], [8.199, 8.117, 14.831], [8.727, 4.119, 17.646], [1.82, 5.723, 14.268]]}, "run_times": ["melt and quench of 2 cells with the learned potential PET-MAD, 64 runs (165 atoms): 2,110 to 6,546 s each on 4 vCPUs (AMD EPYC, Intel Xeon).", "r²SCAN relaxation, 128 runs (165 atoms): 109 to 1,124 s each on 16 vCPUs (AMD EPYC, Intel Xeon).", "HSE06 single point, 4 runs (165 atoms): 453 to 757 s each on 16 vCPUs (AMD EPYC)."]}